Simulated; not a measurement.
{"formula": "CsCrVCl6", "space_group": "P312", "property": "magnetocrystalline anisotropy and orbital moments", "method": {"name": "r²SCAN with spin–orbit coupling, in the projected form, by second variation", "program": "dft", "known_error": "On insulators with first-row d³ or high-spin d⁵ ions in our tests, it missed the measured anisotropy by up to 0.35 meV per magnetic atom. On eight of those in the DFT code, second variation missed by up to 0.13 meV, which was half of that crystal's measured value, and gave the wrong sign for one with a tiny anisotropy. r²SCAN has no unique form for spins that can tilt. On 60 random magnets with small cells, in the DFT code but with older PAW data and coarser k-meshes, the spin–orbit part in its multicollinear form, which we trust less, differed from the projected form's by a median of 21%, and had the other sign for 6. In the projected form, second variation came within 10% of self-consistent runs for 56 of the 58 of those that had both."}, "notes": ["These values belong to the calculated collinear order, which may well not be the real one, and another order would have others.", "The anisotropy is for 0 K, and includes the dipolar energy. We haven't tested the orbital moments against measurements.", "The remaining notes are on the crystal's structure and ground state.", "In our tests on five chlorides and bromides, the gap in r²SCAN with a U was up to 1.5 eV too narrow.", "r²SCAN+U+rVV10 can choose the wrong magnetic order, or give one to a crystal that really has none."], "caution": "Some of these results are doubtful; see the notes after them.", "values": {"anisotropy_constant_MJ_per_m3": -0.022, "anisotropy_energy_meV_per_magnetic_atom": -0.018, "easy_plane_at_right_angles_to": "c", "direction_is_clear_of_the_known_error": false, "spin_magnetisation_T": 0.26, "orbital_moments_μB": {"spins along c": {"Cr": -0.016, "V": -0.025}, "spins along [1 −1 0]": {"Cr": -0.018, "V": -0.025}}}, "structure": {"cell": {"a": 6.255, "c": 7.824}, "sites": [["Cs", "1a", 0, 0, 0], ["Cr", "1d", "1/3", "2/3", 0.5], ["V", "1f", "2/3", "1/3", 0.5], ["Cl", "6l", 0.0136, 0.3682, 0.3261]], "relaxed_in": "r²SCAN+U+rVV10 (U = 1 eV on Cr and 1 eV on V)", "starting_structure": "a calculated one from the Alexandria database"}, "ground_state": {"method": "r²SCAN+U+rVV10", "program": "dft", "energy_above_hull_meV_per_atom": 42, "magnetic_order": "ferromagnetic", "kind_of_order_is_decided_in_this_method": false}, "notes_on_the_results": {"notes": ["Spin–orbit coupling is added to the collinear state by second variation. In r²SCAN the spin moments within atomic spheres are Cr 2.81, V 2.41 μB. This calculation leaves out the U, so its moments and gap differ from the ground state's. The magnetic atoms are taken to be those of Cr and V. Without spin–orbit coupling, and on a rough k-mesh, the gap is about 0.8 eV.", "The spins come out lying in the plane at right angles to c. Along c they cost 0.0184 meV per magnetic atom more, so K = −0.0223 MJ/m³, to within about 0.0002 from the k-points and their smearing. K is less than semilocal functionals usually miss by in an insulator, so which direction is easier isn't settled.", "In meV per magnetic atom, the energy along [1 −1 0] less that along c is made of +0.0082 from spin–orbit coupling in second variation and −0.0267 from the dipolar fields between the atoms (without a sample's shape). Half the change in each element's spin–orbit energy is Cs −0.0006, Cr −0.0071, V +0.0074, Cl +0.0085. That splits what two elements cause together equally between them, and would add up to the first part if second order were exact.", "Orbital moments are means over a site's atoms, projected on orthogonalised (Löwdin) atomic orbitals, in second variation, and positive where parallel to the atom's spin.", "The anisotropy field 2|K|/M would be 0.212 T, but no field, magnetic hardness or energy product is given as a value, since K's sign isn't settled.", "The dipolar part is summed over the spin density of the run without spin–orbit coupling. It leaves out each atom's field on itself, taking an atom to be all the points that lie nearest to it. With touching spheres as the atoms, it would be −0.0260 meV per magnetic atom, in place of −0.0267.", "In its projected form, r²SCAN sees the spin density only along the direction that is being tested, so a tilt of the spins away from that direction has no exchange field.", "The finest k-mesh has 648 points, with a smearing of 0.05 eV. The directions are compared by their free energies at that smearing. The PAW data and the cutoff, of 528 eV, are the defaults of the DFT code.", "The remaining notes are on the crystal's structure and ground state.", "The magnetic order is undecided, since the lowest states are too close to rank with confidence."]}, "run_times": {"this_property": ["r²SCAN single point, 2 runs (9 atoms, spin-polarised): 19 s (48 k-points) and 30 s (81 k-points) on 4 vCPUs (Intel Xeon).", "NumPy and SciPy, dipolar sum over the spin density: 12 s on 4 vCPUs (Intel Xeon).", "r²SCAN single point with force-theorem magnetic anisotropy, continued from the converged state (9 atoms, 81 k-points, 648-point k-mesh for the non-self-consistent bands, spin-polarised): 3.6 min on 4 vCPUs (Intel Xeon).", "Together these used 18 vCPU-minutes."]}}